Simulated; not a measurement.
{"formula": "Ba2Zr3S8", "space_group": "C2/m", "property": "lattice thermal conductivity", "of": {"temperature_K": 600}, "method": {"name": "the phonons' Boltzmann equation with three-phonon, four-phonon and isotope scattering, and wave-like tunnelling between branches, on forces from r²SCAN+rVV10", "program": "The DFT code, phono3py 4.13 and FourPhonon 1.3, with our own scripts for the force constants", "known_error": "In our test of r²SCAN near 300 K on 7 crystals with such strongly damped phonons, it was typically a factor of 1.4 from the measured value, and mostly too low."}, "notes": ["The crystal is taken as perfectly ordered, and any mixing of its elements on one kind of site, as in a solid solution, would usually lower the conductivity, and greatly if their masses differ widely.", "The conductivity is a mean over directions, for the perfect lattice as it is at 0 K, whether or not that survives to this temperature.", "The force constants were fitted to the forces in 108 randomly displaced supercells, with Born charges found by perturbation theory with r²SCAN.", "The strongest bonds set the cubic forces' share, which says little of a loosely held atom.", "The carriers' medians are weighted by the heat that each mode carries, and that of the free path needn't be the product of the other two. These medians follow whichever modes still carry the heat, so more scattering can raise them.", "Branches are counted from the lowest at each wavevector.", "The phonons' mesh has 630 wavevectors, and a listed mode's share of the heat is that of all its equivalent wavevectors together. The modes nearest Γ also stand for the longer waves that the mesh misses, so their shares, and those of the lowest frequencies, depend on the mesh.", "Tunnelling between branches is in the conductivity, and is left out of the shares of the heat and of the medians.", "An element's sites are numbered in the order in which the structure lists them.", "Wavevectors q are in the reciprocal axes of the conventional cell.", "The remaining notes are on the crystal's structure and ground state.", "The gap in r²SCAN+rVV10 is typically 20 to 30% too narrow, by our tests."], "caution": "Some of these results are doubtful; see the notes after them.", "values": {"conductivity_W_per_m_K": 1.3, "conductivity_by_axis_W_per_m_K": {"a": 1.1, "b": 1.2, "c": 1.7}, "isotopically_pure_conductivity_W_per_m_K": 1.3, "conductivity_in_100_nm_grains_W_per_m_K": 1.1, "conductivity_by_axis_within_one_100_nm_grain_W_per_m_K": {"a": 0.9, "b": 1.0, "c": 1.3}, "frequency_below_which_heat_is_carried_in_100_nm_grains_cm-1": {"50%": 38, "90%": 128}, "percent_of_heat_by_the_lowest_three_branches_in_100_nm_grains": 72, "lattice_thermal_diffusivity_mm2_per_s": 0.9, "isochoric_heat_capacity_MJ_per_m3_K": 1.48, "heat_carriers": {"median_free_path_nm": 20, "median_speed_km_per_s": 2.3, "median_lifetime_ps": 7.8, "percent_of_heat_capacity_that_carries_half_the_heat": 0.56}, "frequency_below_which_heat_is_carried_cm-1": {"50%": 33, "90%": 108}, "percent_of_heat_by_frequency_cm-1": {"0 to 20": 23, "20 to 40": 39, "40 to 60": 18, "60 to 80": 6, "80 to 100": 3, "100 to 120": 3, "120 to 140": 1, "140 to 160": 1, "160 to 180": 1, "over 180": 5}, "percent_of_heat_by_branch": {"1": 27, "2": 29, "3": 23, "4": 3, "5": 1, "6": 1, "7 to 39": 16}, "modes_that_carry_the_most_heat": [{"branch": 3, "at": "q = (1/5, 0, −1/9)", "equivalent_wavevectors": 2, "frequency_cm-1": 30, "speed_km_per_s": 4.7, "lifetime_ps": 21, "percent_of_heat": 2.9}, {"branch": 3, "at": "q = (1/5, 0, 0)", "equivalent_wavevectors": 2, "frequency_cm-1": 22, "speed_km_per_s": 4.5, "lifetime_ps": 27, "percent_of_heat": 2.7}, {"branch": 1, "at": "q = (0, 0, 1/9)", "equivalent_wavevectors": 2, "frequency_cm-1": 15, "speed_km_per_s": 2.5, "lifetime_ps": 61, "percent_of_heat": 2.5}, {"branch": 1, "at": "q = (1/5, 0, 0)", "equivalent_wavevectors": 2, "frequency_cm-1": 6, "speed_km_per_s": 2.7, "lifetime_ps": 59, "percent_of_heat": 2.2}, {"branch": 1, "at": "q = (1/5, 0, −1/9)", "equivalent_wavevectors": 2, "frequency_cm-1": 9, "speed_km_per_s": 2.7, "lifetime_ps": 49, "percent_of_heat": 2.2}, {"branch": 1, "at": "q = (1/5, 1/7, 0)", "equivalent_wavevectors": 4, "frequency_cm-1": 17, "speed_km_per_s": 2.9, "lifetime_ps": 22, "percent_of_heat": 2.2}, {"branch": 3, "at": "q = (0, 1/7, 0)", "equivalent_wavevectors": 2, "frequency_cm-1": 28, "speed_km_per_s": 4.1, "lifetime_ps": 17, "percent_of_heat": 2.1}, {"branch": 3, "at": "q = (1/5, 1/7, 0)", "equivalent_wavevectors": 4, "frequency_cm-1": 33, "speed_km_per_s": 4.3, "lifetime_ps": 9.4, "percent_of_heat": 2.0}], "heat_capacity_weighted_anharmonic_linewidth_percent_of_frequency": 6.1, "cubic_forces_at_classical_thermal_displacements_percent_of_harmonic": 27, "four_phonon_percent_of_heat_carrying_phonons_scattering": 11, "tunnelling_percent_of_conductivity": 21}, "structure": {"cell": {"a": 14.863, "b": 7.653, "c": 6.583, "beta": 108.23}, "sites": [["Ba", "4i", 0.2637, 0, 0.8281], ["Zr", "2a", 0, 0, 0], ["Zr", "4h", 0, 0.2618, 0.5], ["S", "4i", 0.0994, 0, 0.3977], ["S", "4i", 0.39, 0, 0.5337], ["S", "8j", 0.1001, 0.2308, 0.8928]], "relaxed_in": "r²SCAN+rVV10", "starting_structure": "a calculated one from the Alexandria database"}, "ground_state": {"method": "r²SCAN+rVV10", "program": "dft", "energy_above_hull_meV_per_atom": 52, "magnetic_order": "none"}, "notes_on_the_results": {"notes": ["The conductivity would be 10% higher without four-phonon scattering, and 1% lower in the relaxation-time approximation.", "Our own correction for the longest sound waves, which phono3py's mesh samples poorly, gives 12% of the conductivity.", "The grains' walls are taken to scatter every phonon. The conductivity in grains includes 0.27 W/(m K) of tunnelling, which was calculated again with the walls' scattering added to the modes' widths. The values by axis within one grain include tunnelling.", "Tunnelling isn't calculated again for the mean values without four-phonon scattering and with one isotope of each element, but is held at 0.27 W/(m K).", "By the fitted force constants, the lowest optical mode at Γ is 66 cm⁻¹, moving the atoms mostly along b, with 48% of its kinetic energy on Ba, 34% on Zr (34% on Zr2) and 18% on S; and the lowest mode of the waves that double the cell, at q = (1/2, 1/2, 1/2), is 20 cm⁻¹, with 37% of its kinetic energy on S (19% on S3 and 17% on S2), 33% on Zr (17% on Zr1 and 15% on Zr2) and 30% on Ba. Under 40 cm⁻¹ the fit can be off by tens of cm⁻¹, and can hide a weak instability. A mode can be low because its atoms are heavy, so these shares needn't show which atom is held most loosely.", "At 600 K its phonons are strongly damped. Heat then also shifts their frequencies, which is left out, and can change the value by a third or more.", "A separate calculation of its harmonic spectrum, by frozen waves, found no imaginary mode at its own wavevectors."]}, "run_times": {"this_property": ["Drawing of randomly displaced supercells: 2 s on 4 vCPUs (AMD EPYC).", "r²SCAN+rVV10 single point, 112 runs: from 6 s (39 atoms, 6 k-points) to 25 s (65 atoms, 9 k-points) on 16 vCPUs (AMD EPYC), summing to 23 min.", "r²SCAN DFPT permittivity and Born charges with their ground state (13 atoms, 48 k-points, further k-points of its own for the field's response): 30 s on 16 vCPUs (AMD EPYC).", "phono3py and FourPhonon, phonon Boltzmann transport with three-phonon scattering and randomly sampled four-phonon processes, after a fit of force constants to given forces (13 atoms, 630 three-phonon q-points): 5.5 min on 16 vCPUs (AMD EPYC).", "Together these used 7.6 vCPU-hours."]}}